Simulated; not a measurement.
{"fragment": "MoBr", "formula": "MoBr", "covered_by": "Si*, 9 in the cell, or 7.3 a nm²", "face": "tetragonal MoSi₂(112)", "about": "Part of a network of reactions for the thermal atomic layer deposition of MoSi2 on itself. The slab was cut from the crystal at rev-vdW-DF2's lattice (a = 3.215, c = 7.867 Å), and is 8.3 Å thick, with its lowest 57% of atoms held and Si outermost. In rev-vdW-DF2 it had the lowest surface energy of 19 endings of 9 low-index faces that aren't polar, each in its smallest cell, at chemical potentials midway between those of the film's equilibria with its two neighbouring solids. In rev-vdW-DF2's tests of this slab with Cl, CO and an adatom, a finer k-mesh than the energies' moved an energy of adsorption by up to 0.02 eV (1.8%), a wider cell (where the site was the same) by 0.03 eV (2.3%), and more held layers by 0.09 eV (7.4%), where the percentages are of those energies' mean size. Its outer atoms shift off their symmetric places, in patterns that lie within 0.02 eV a cell of one another. The film is taken to be this form of the crystal, though it may grow in another, or be amorphous.", "method": "Plane-wave PAW DFT in our DFT code. rev-vdW-DF2 made the structures and vibrations, from starts that learned potentials proposed, and r²SCAN+rVV10, optB88-vdW and RPBE are single points on those structures. optB88-vdW is close kin to rev-vdW-DF2, so their agreement shows little. RPBE has no dispersion, so it binds large fragments too weakly, to the slab and to each other. A star marks what is adsorbed. Energies are electronic, with no zero-point energy unless they say so. PET-MAD ran with D3 dispersion. The slab is Mo24Si60, with its lowest 48 atoms held, in a cell of 1.24 nm² by 25 Å, with a dipole correction. Its k-mesh is 2×2 shifted for structures and 3×3 for energies, which are extrapolated from a Gaussian smearing of 0.2 eV. Each energy had a search for lower electronic states. rev-vdW-DF2's also tested for a magnet, and the other methods have spin only where it found one. In a bond or a structure the slab's atoms are marked (s) and the layer's (l), and z is from the slab's highest atom under the layer alone. Atoms count as bonded within 1.22 times the sum of their covalent radii plus 0.1 Å, and hollows of different stacking aren't told apart. Wavenumbers are with the slab held still, so by the reduced mass the stretch of a bond to one of its atoms is too low, by up to about half where that atom is much the lighter. The layer is held still too, so the stretch of a heavy atom's bond to one of its light atoms can be several times too low. The layer serves as the surface. Its atoms stay near their places in the lowest arrangement found in which all touch the slab, and none of the slab's moves by over about 1.8 Å. Each energy is taken against that layer alone. Whatever the equation names is added to the whole layer. Whether such a layer would form, or last at a process's temperature, isn't tested here.", "the_layer_alone_in_rev-vdW-DF2": {"copies_by_their_bonds": {"Si to 1 Mo and 3 Si": 4, "Si to 1 Mo and 1 Si": 2, "Si to 1 Mo and 2 Si": 2, "Si to 2 Mo and 5 Si": 1}, "contacts_of_bonding_length_between_copies": {"Si–Si": 6}, "it_rebuilds_the_face": "It moves atoms of the slab by up to about 1.8 Å."}, "known_errors": ["Against 9 binding energies of H, O and small molecules on Ru, Rh and Ir, derived from measurements, the mean absolute error was 0.33 eV (29% of the mean size) in rev-vdW-DF2, 0.49 (43%) in r²SCAN+rVV10, 0.33 (29%) in optB88-vdW and 0.29 (25%) in RPBE. In rev-vdW-DF2, all of them were too strong. RPBE's error is mostly that of NH₃ and two alkanes, which it binds too weakly or not at all. In rev-vdW-DF2, 7 differences between them of over 0.2 eV (0.61 on average) were 25% off, and 100% had the right sign. So rev-vdW-DF2 missed our pass mark (0.2 eV and 25%, with differences under 50% off and 85% right in sign). Trends between faces are barely tested. No measured case had a halogen, a precursor or a large ligand, or was on Mo or a compound.", "In all 26 whole reactions that were checked against tabulated enthalpies (of metal halides, carbonyls and RuO₄), all four methods put the way from the gaseous precursor to the film too far uphill, by a mean 1.6 to 1.9 eV a molecule (47% to 57% of the mean size). Their spread doesn't show this error, and how it's shared among the steps is unknown.", "That check is of clean faces. Among spectators only two values were checked, water's binding among O on Ru and CO's barrier to burning among O on Rh (with 0.44 of a layer, against the measured 0.5), and the mean absolute error was 0.18 eV (20% of the mean size) in rev-vdW-DF2, 0.33 (37%) in r²SCAN+rVV10, 0.18 (21%) in optB88-vdW and 0.27 (30%) in RPBE. These are too few for a pass.", "A lower arrangement may exist. A fragment that is no step's reactant has seldom had such a start.", "Of 161 random states and tops on covered faces, a search twice as long from another seed found one lower by over 0.1 eV for 29 (18%), by 1.12 eV at most, and only a higher one for 25. It found one for 1 of the 2 that had none.", "In 14 random cases with no spin in the narrower cells, VASP's r²SCAN+rVV10 gave the saddles' heights over their two ends within 0.008 eV of this program's on average (1.0% of their mean size), and 0.04 eV at worst."], "search": "The learned potential PET-MAD relaxed 40 starts, and then 16 changes to the lowest. Another learned potential relaxed the lowest again, with more starts. DFT relaxed 4 of the proposed structures.", "reaction": "Mo(solid) + HBr(g) → MoBr* + 0.5 H2(g)", "its_energy_eV": {"covered": {"rev-vdW-DF2": -1.54, "r²SCAN+rVV10": -1.73, "optB88-vdW": -1.51, "RPBE": -1.2, "range": "0.53 eV, 35% of their mean size (0.22 eV without RPBE)", "signs": "agree"}, "clean": {"rev-vdW-DF2": -1.55, "r²SCAN+rVV10": -1.74, "optB88-vdW": -1.61, "RPBE": -1.5}}, "rise_from_the_clean_face_eV": {"rev-vdW-DF2": 0.01, "r²SCAN+rVV10": 0.01, "optB88-vdW": 0.1, "RPBE": 0.3, "range": "0.29 eV, 276% of their mean size (0.09 eV without RPBE)", "signs": "too near zero to tell"}, "in_rev-vdW-DF2": {"bonded": "Mo to 2 Mo and 6 Si", "bonded_on_the_clean_face": "Mo to 2 Mo and 5 Si", "bonds_to_the_slab_Å": {"Mo1–Si(s)": [2.45, 2.51, 2.51, 2.53, 2.58], "Mo1–Si(l)": [3.03], "Mo1–Mo(s)": [3.17, 3.3]}, "own_bonds_Å": {"Mo1–Br2": 2.48}, "bader_charge_e": -0.14, "bader_charges_e": {"Mo1": 0.36, "Br2": -0.5}, "work_function_eV": {"the_layer_alone": 4.69, "with_it": 4.96}, "wavenumbers_cm-1": "22 58 129 178 199 269", "structure_Å": "Mo1 0.00 0.00 0.17; Br2 -0.61 -0.21 2.57; Si(s) -0.05 0.10 -2.41; Mo(s) -0.89 2.52 -1.76; Mo(s) 2.40 -0.67 -1.79; Si(s) -1.59 -1.48 -1.10; Si(s) 1.47 1.66 -1.05; Si(s) -2.32 0.78 -0.38; Si(s) 0.77 -2.24 -0.46; Si(l) 2.55 -1.46 0.91"}, "run_times": ["a search for a fragment's layers with the learned potential PET-MAD (113 atoms): 2,237 s on 16 vCPUs (AMD EPYC).", "anneals by molecular dynamics, and relaxations with a learned potential, and not DFT (93 atoms): 83 s on one shared H100.", "relaxations with a learned potential, and not DFT, 2 runs (93 to 95 atoms): 1 to 7 s each on one shared H100.", "rev-vdW-DF2 relaxation of a slab in our DFT code, 9 runs (93 to 95 atoms): 57 to 257 s each on 16 vCPUs (AMD EPYC, Intel Xeon).", "rev-vdW-DF2 single point on a slab in our DFT code, with a search for lower electronic states, 3 runs (93 to 95 atoms): 21 to 523 s each on 16 vCPUs (AMD EPYC, Intel Xeon).", "a search for a fragment's poses with the learned potential PET-MAD (95 atoms): 394 s on 16 vCPUs (Intel Xeon).", "r²SCAN+rVV10 single point on a slab in our DFT code, with a search for lower electronic states, 2 runs (93 to 95 atoms): 89 to 105 s each on 16 vCPUs (AMD EPYC).", "optB88-vdW single point on a slab in our DFT code, with a search for lower electronic states, 2 runs (93 to 95 atoms): 30 to 38 s each on 16 vCPUs (AMD EPYC).", "RPBE single point on a slab in our DFT code, with a search for lower electronic states, 2 runs (93 to 95 atoms): 24 to 36 s each on 16 vCPUs (AMD EPYC, Intel Xeon).", "rev-vdW-DF2 force constants of an adsorbate by finite differences in our DFT code (95 atoms): 259 s on 16 vCPUs (Intel Xeon)."]}